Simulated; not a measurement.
{"formula": "Zr6CuAl2", "space_group": "P-62m", "property": "optical response and colour of a metal", "method": {"name": "r²SCAN", "program": "dft", "known_error": "In our tests on 21 metals, its reflectance near 633 nm missed the measured one by 4 percentage points in the median, but by 19 to 28 in copper, TiN and AuAl₂, and in an earlier test by 38 in VN."}, "notes": ["The spectrum is that of independent particles, without local fields or spin–orbit coupling. The free electrons' damping isn't calculated, but taken as 0.1 eV. The transitions between bands are smeared by 0.1 eV, and their lifetimes, which would smooth peaks and dips, are left out.", "A reflectance is a flat surface's at normal incidence, and the colour is that of its mirror reflection in daylight. They and ε are means over polarisations. The film is free-standing and has that mean ε, and the sunlight is AM1.5G. The sphere is far smaller than the wavelength, and a value for a range is a mean over photon energy.", "The lowest plasmon is taken as the first energy at which ε₁ rises through zero with an ε₂ under 2, or under 5 if that zero is sharp. The strongest peak of energy loss can lie far higher. Over 8 eV ε₁ often grazes zero, so the plasmon can be many eV wide, and another zero could have counted. Its energy hasn't been tested against measurement."], "structure": {"cell": {"a": 7.931, "c": 3.399}, "sites": [["Zr", "3f", 0.4006, 0, 0], ["Zr", "3g", 0.739, 0, 0.5], ["Cu", "1a", 0, 0, 0], ["Al", "2d", "1/3", "2/3", 0.5]], "relaxed_in": "r²SCAN", "starting_structure": "a calculated one from the Alexandria database"}, "values": {"unscreened_plasma_energy_of_free_electrons_eV": 3.91, "least_unscreened_plasma_energy_over_polarisations_eV": 2.44, "polarisation_of_plasmon_and_onset": "along c", "lowest_plasmon_eV": 15.75, "interband_onset_eV": null, "reflectance_percent": {"450 nm": 51, "550 nm": 56, "633 nm": 59, "650 nm": 59}, "permittivity_at_633_nm": {"ε1": -2.2, "ε2": 25}, "interband_ε2": {"0.5 eV": 45, "0.75 eV": 30, "1 eV": 19, "1.25 eV": 22, "1.5 eV": 26, "2 eV": 24, "3 eV": 13, "5 eV": 8.3}, "plasmonic_quality_−ε1/ε2_at_633_nm": 0.09, "colour_CIELAB": {"L*": 80, "a*": 0, "b*": 4, "C*": 4}, "sunlight_absorbed_by_an_opaque_piece_percent": 42, "daylight_through_a_10_nm_film_percent": 22, "width_of_hyperbolic_range_eV": 0.0, "absorption_of_a_small_sphere_in_water_um2_per_um3": {"400 to 700 nm": 16, "700 to 1350 nm": 5.0}, "mean_interband_ε2_from_800_to_2500_nm": 26}, "ground_state": {"method": "r²SCAN", "program": "dft", "energy_above_hull_meV_per_atom": 33, "magnetic_order": "none"}, "notes_on_the_results": {"notes": ["The free electrons' plasma energy is 3.91 eV (2.4 across c and 5.8 along c). The plasmon is given for light polarised along c, where the crystal conducts best. That polarisation's ε₁ first rises through zero at 1.42 eV, but with an ε₂ of 22 that is too damped to count as a plasmon. The lowest zero that is sharp, or has little loss, is the plasmon at 15.75 eV.", "Up to 8 eV, the mean ε₂ of the transitions between bands has a local peak of 27 at 1.7 eV. For light polarised along c, the ε₂ of the transitions between bands is already over 1 at 0.3 eV, the lowest energy that is looked at, so no onset is given. A clear window, in which it stays under 1 just above the plasmon, is looked for only where the plasmon lies under 5 eV.", "At 633 nm, by axis, ε is 2.2 + 25i across c and −11 + 24i along c. Depending on the polarisation, it reflects 56% across c and 66% along c, a contrast of 10 points.", "The absorption of a small sphere of it in water has no strong, clear peak between 0.5 and 5 eV, but rises to 62 μm² per μm³ by 5 eV. The sphere's plasmon needs ε₁ near −3.5 and a small ε₂.", "From 1.66 eV to 2.47 eV, ε₁ is negative for one polarisation and positive for another, and that is the widest of several such stretches. But to count as hyperbolic it has to be larger in size than ε₂ in both, and no such range is 0.05 eV wide. Within that stretch it comes nearest at 1.81 eV, where ε is 5.3 + 26i across c and −5.9 + 29i along c."]}, "run_times": {"this_property": ["r²SCAN single point with independent-particle optics (9 atoms, 468 k-points, 136 bands, k·p interpolation between the k-points): 1.8 min on 4 vCPUs (AMD EPYC)."]}}